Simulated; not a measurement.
{"formula": "SrIn2Al2", "space_group": "I4/mmm", "property": "relaxed structure and formation energy", "method": {"name": "r²SCAN", "program": "dft", "known_error": "On alloys and other crystals with few anions or none in our tests, it missed measured formation enthalpies by 0.05 eV per atom and volumes by 1.5% on average. Its competing phases and elements may have used any of our builds. Put on one zero, their energies agreed within 0.13 meV per atom in nine of ten, but about one magnetic run in fifty ended in another state."}, "notes": ["A learned potential took the relaxation's first steps, and DFT finished it. No distortion of lower symmetry was looked for, except any that an order of spins or orbitals brings, so the crystal may be unstable against one.", "The hull is built from a list of measured and predicted phases of these elements, in the same method. Most of those were relaxed by a learned potential and then loosely by DFT, which in a few left the potential's cell as it was.", "The states at the Fermi level are averaged over about 0.1 eV.", "The formation energy is relative to fcc Sr (ferromagnetic in r²SCAN, unlike the real metal; the moments lower that metal by about 8 meV per Sr atom), tetragonal In and fcc Al."], "structure": {"cell": {"a": 4.73, "c": 11.386}, "sites": [["Sr", "2a", 0, 0, 0], ["In", "4d", 0, 0.5, 0.25], ["Al", "4e", 0, 0, 0.3874]], "relaxed_in": "r²SCAN", "before_relaxation": {"source": "a calculated one from the Alexandria database", "space_group": "I4/mmm", "cell": {"a": 4.741, "c": 11.492}, "sites": [["Sr", "2a", 0, 0, 0], ["In", "4d", 0, 0.5, 0.25], ["Al", "4e", 0, 0, 0.3879]]}}, "values": {"formation_energy_eV_per_atom": -0.322, "energy_above_hull_meV_per_atom": 51, "cohesive_energy_eV_per_atom": 3.08, "band_gap_eV": 0.0, "states_at_fermi_level_per_eV_per_atom": 0.18, "unenhanced_sommerfeld_coefficient_mJ_per_K2_per_mol_of_atoms": 0.44, "density_g_per_cm3": 4.84, "volume_Å3_per_atom": 25.47, "magnetic_order": "none", "dimensions_of_bonding": 3, "is_polar": false, "nearest_neighbours_Å": {"Al–Al": 2.56, "In–Al": 2.84, "Sr–Al": 3.58}, "neighbours": {"Sr": "8 Al at 3.58 Å and 8 In at 3.70 Å", "In": "4 Al at 2.84 Å, 4 In at 3.34 Å and 4 Sr at 3.70 Å [distorted cuboctahedron]", "Al": "1 Al at 2.56 Å, 4 In at 2.84 Å and 4 Sr at 3.58 Å"}, "lowest_mixture_of_other_formulas": [{"formula": "SrIn2", "space_group": "P6_3/mmc", "share_of_atoms": 0.6, "formation_energy_eV_per_atom": -0.621, "structure_is_from": "the Materials Project"}, {"formula": "Al", "share_of_atoms": 0.4}], "energy_above_that_mixture_meV_per_atom": 51}, "notes_on_the_results": {"notes": ["Another structure of this formula, one built by analogy with a form of SrGa₂Al₂, in space group I4/mmm too but with its atoms arranged differently, lies 23 meV per atom above the crystal.", "No moments survive from a start with parallel spins.", "Its electrons could fill whole bands, but these overlap the next by at least 1.07 eV."]}, "run_times": {"relaxation_and_ground_state": ["The learned potential PET-MAD, first guess at the structure, which DFT may not use (5 atoms): 11 s on 4 vCPUs (AMD EPYC).", "r²SCAN single point, 4 runs (5 atoms): from 6 s (75 k-points, spin-polarised) to 7 s (243 k-points, spin-polarised, light settings) on 4 vCPUs (AMD EPYC), summing to 26 s.", "r²SCAN relaxation (5 atoms, 288 k-points, 5 steps): 13 s on 4 vCPUs (AMD EPYC).", "r²SCAN relaxation (5 atoms, 864 k-points, 5 steps): 9 s on 16 vCPUs (AMD EPYC).", "r²SCAN single point with band energies (5 atoms, 400 k-points, bands at 153 k-points): 16 s on 4 vCPUs (AMD EPYC).", "Together these used 6.8 vCPU-minutes."]}}